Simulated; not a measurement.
{"formula": "Sr3Mg2Al4", "space_group": "C2/m", "property": "orbital make-up of the electronic states", "method": {"name": "r²SCAN, with Löwdin's projections of the states", "program": "our DFT code", "known_error": "In our tests on 61 crystals, our DFT code and VASP agreed within 0.05 eV on a centre and 1 point on a share nine times in ten, but another choice of orbitals often changes a share by 10 to 60% of itself, and typically moves a centre by 0.1 eV, or by 0.3 for an early metal's d and 0.7 for a metal's p."}, "notes": ["Our DFT code projects the states on free atoms' orbitals, made orthogonal by Löwdin's method, and our own script averages over energy, so counts and shares are approximate.", "A shell's centre is the mean energy of the middle 80% of its filled states, over all its element's atoms, and its marks are the means around their 10% and 90% points. Its count includes its share of the bonds, so a formally empty shell has one too.", "Energies are from the Fermi level, and states are counted down to −17 eV. A shell may have gaps between its marks, so its centre is a mean and needn't be a level. Weight in a distant band can pull a mark far out, and the centre too.", "Densities of states are of both spins, and are converged to about 5%, except beside narrow peaks and in dips. Those at the Fermi level are averaged over about 0.1 eV, so beside a steep edge they take in its tail.", "The rest of the states lies in shells that aren't named, such as most elements' outer s, or in no orbital, as between the atoms. Most metals' empty p shells aren't projected on, so their neighbours' counts and shares take in part of that weight.", "The empty d shell of Sr is projected on for the shares, and not for the counts.", "The d shell of Sr is wide enough to take in part of the neighbours' states, so its weight at the Fermi level can be too high."], "structure": {"cell": {"a": 12.012, "b": 4.79, "c": 9.459, "beta": 107.53}, "sites": [["Sr", "2a", 0, 0, 0], ["Sr", "4i", 0.3666, 0, 0.3097], ["Mg", "4i", 0.3287, 0, 0.6609], ["Al", "4i", 0.0807, 0, 0.4243], ["Al", "4i", 0.2679, 0, 0.9387]], "relaxed_in": "r²SCAN", "starting_structure": "a calculated one from the Alexandria database"}, "values": {"filled_shells": {"Al 3p": {"electrons_per_atom": 3.0, "centre_eV": -1.53, "lower_mark_eV": -4.1, "upper_mark_eV": -0.3}}, "states_at_the_fermi_level_per_eV_per_atom": 0.47, "mean_states_per_eV_per_atom_in_ranges_from_the_fermi_level": {"−1.5 to 0 eV": 0.65, "−0.3 to 0 eV": 0.54, "0 to 0.3 eV": 0.51, "0 to 1.5 eV": 0.46}, "shares_at_the_fermi_level_percent": {"Al 3p": 54, "Sr 4d": 35, "the rest": 11}, "states_at_the_fermi_level_per_eV_per_atom_of_its_element": {"Sr 4d": 0.49, "Al 3p": 0.57}}, "ground_state": {"method": "r²SCAN", "program": "our DFT code", "energy_above_hull_meV_per_atom": 72, "magnetic_order": "none"}, "notes_on_the_results": {"notes": ["Within 1.5 eV of the Fermi level the density of states, per eV and atom and averaged over about 0.1 eV, is highest (0.74) at −0.95 eV. Within 1.5 eV of the Fermi level it is lowest (0.40) at +1.00 eV."]}, "run_times": {"this_property": ["Our DFT code, r²SCAN single point with density of states, 2 runs (9 atoms, 256 k-points, 1,800-point k-mesh for the density of states): 27 to 72 s each on 16 vCPUs.", "Of these, the runs added for the analysis of the shells (methods run: r²SCAN) used 7.2 vCPU-minutes.", "Of these, the runs added for the analysis of the Fermi level (methods run: r²SCAN) used 19 vCPU-minutes.", "A calculation may also rest on runs that weren't added for it."]}}